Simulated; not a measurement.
{"formula": "Li2Cr2PaO7", "space_group": "Cm", "property": "electric field gradients and quadrupole couplings", "method": {"name": "r²SCAN+U (U = 1 eV on Cr)", "program": "dft", "known_error": "In our tests on 74 crystals, none a known magnet or with a U, 83 quadrupole couplings lay typically 10% from the measured ones, but small ones can be far off, and in four salts with nearly degenerate d orbitals Fe's Mössbauer splittings were mostly 1.6 to 3 times too large."}, "notes": ["The gradients are for atoms at rest. Vzz is the tensor's principal value of largest size. A coupling is the size of eQVzz/h, for the isotope's tabulated quadrupole moment Q (Stone, IAEA, INDC(NDS)-0833, 2021). A site's number counts its element's sites in the structure's order.", "Spin–orbit coupling is left out, which can move the gradients at and beside Pa. In our tests it moved some heavy elements' by next to nothing, and Bi's in Bi₂Se₃ by over half.", "The gradients are those of the magnetic state, whose order, uneven filling of the orbitals or slight distortion can give a site a gradient or an asymmetry that the structure's symmetry forbids. Where it makes a site's atoms differ, the largest is given. An NQR line leaves out the hyperfine field of that order, which would split it.", "The remaining notes are on the crystal's structure and ground state.", "Few compounds of Pa have been made, so a missing competing phase is likelier than usual.", "In our tests on oxides, the gap in r²SCAN with a U missed measured ones by 0.5 eV on average, and was about as often too wide as too narrow.", "r²SCAN+U can choose the wrong magnetic order, or give one to a crystal that really has none.", "With a U, an order of the d orbitals can distort a crystal far more than it really does."], "caution": "Some of these results are doubtful; see the notes after them.", "values": {"sites": {"Li1": {"Vzz_1e21_V_per_m2": 0.23, "asymmetry": 0.15, "Vzz_axis": "at 87° to its shortest bond (to O)", "isotope": "7Li", "quadrupole_coupling_size_MHz": 0.218, "highest_NQR_line_MHz": 0.109}, "Li2": {"Vzz_1e21_V_per_m2": 0.055, "asymmetry": 0.8, "Vzz_axis": "at 65° to its shortest bond (to O)", "isotope": "7Li", "quadrupole_coupling_size_MHz": 0.053, "highest_NQR_line_MHz": 0.029}, "Cr1": {"Vzz_1e21_V_per_m2": 0.7, "asymmetry": 0.97, "isotope": "53Cr", "quadrupole_coupling_size_MHz": 2.55, "highest_NQR_line_MHz": 1.46}, "Cr2": {"Vzz_1e21_V_per_m2": 8.36, "asymmetry": 0.86, "isotope": "53Cr", "quadrupole_coupling_size_MHz": 30.3, "highest_NQR_line_MHz": 16.9}, "Pa": {"Vzz_1e21_V_per_m2": null}, "O1": {"Vzz_1e21_V_per_m2": -3.96, "asymmetry": 0.99, "isotope": "17O", "quadrupole_coupling_size_MHz": 2.45, "highest_NQR_line_MHz": 0.649}, "O2": {"Vzz_1e21_V_per_m2": 3.51, "asymmetry": 0.41, "isotope": "17O", "quadrupole_coupling_size_MHz": 2.17, "highest_NQR_line_MHz": 0.632}, "O3": {"Vzz_1e21_V_per_m2": -2.9, "asymmetry": 0.5, "isotope": "17O", "quadrupole_coupling_size_MHz": 1.8, "highest_NQR_line_MHz": 0.516}, "O4": {"Vzz_1e21_V_per_m2": -6.49, "asymmetry": 0.5, "isotope": "17O", "quadrupole_coupling_size_MHz": 4.02, "highest_NQR_line_MHz": 1.15}, "O5": {"Vzz_1e21_V_per_m2": 3.75, "asymmetry": 0.08, "isotope": "17O", "quadrupole_coupling_size_MHz": 2.32, "highest_NQR_line_MHz": 0.696}, "O6": {"Vzz_1e21_V_per_m2": 1.58, "asymmetry": 0.98, "isotope": "17O", "quadrupole_coupling_size_MHz": 0.981, "highest_NQR_line_MHz": 0.26}, "O7": {"Vzz_1e21_V_per_m2": 0.81, "asymmetry": 0.87, "isotope": "17O", "quadrupole_coupling_size_MHz": 0.501, "highest_NQR_line_MHz": 0.135}}}, "structure": {"cell": {"a": 9.89, "b": 3.803, "c": 6.998, "beta": 95.23}, "sites": [["Li", "2a", 0, 0, 0], ["Li", "2a", 0.0465, 0, 0.4979], ["Cr", "2a", 0.3332, 0, 0.7001], ["Cr", "2a", 0.6367, 0, 0.8251], ["Pa", "2a", 0.318, 0, 0.1931], ["O", "2a", 0.1602, 0, 0.8436], ["O", "2a", 0.2359, 0, 0.4451], ["O", "2a", 0.4441, 0, 0.9497], ["O", "2a", 0.511, 0, 0.6094], ["O", "2a", 0.6952, 0, 0.0922], ["O", "2a", 0.8003, 0, 0.7253], ["O", "2a", 0.9365, 0, 0.255]], "relaxed_in": "r²SCAN+U (U = 1 eV on Cr)", "starting_structure": "a calculated one from the Alexandria database"}, "ground_state": {"method": "r²SCAN+U", "program": "dft", "energy_above_hull_meV_per_atom": 122, "magnetic_order": "ferromagnetic", "kind_of_order_is_decided_in_this_method": false}, "notes_on_the_results": {"notes": ["In 10²¹ V/m², Vzz comes out as +73.0 (asymmetry 0.53) at Pa. That isn't given as a value, since the f shell may be partly filled, and this calculation can't be relied on for which of its orbitals are filled.", "Where the asymmetry is near 1, Vzz's sign and axis say little.", "The remaining notes are on the crystal's structure and ground state.", "The crystal's relaxation moved far from the starting structure.", "The crystal's relaxation began in space group Imm2 with 12 atoms in the primitive cell, and didn't keep that symmetry.", "The magnetic order is undecided, since no other order was obtained on this structure.", "The electrons with a U may settle in several states, and this is the lowest that a search found in this cell."]}, "run_times": {"this_property": ["r²SCAN+U single point with electric field gradients (12 atoms, 324 k-points, spin-polarised): 65 s on 16 vCPUs (Intel Xeon)."]}}